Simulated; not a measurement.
{"formula": "LaRhGe2", "space_group": "Immm", "property": "orbital make-up of the electronic states", "method": {"name": "r²SCAN, with Löwdin's projections of the states", "program": "our DFT code", "known_error": "In our tests on 61 crystals, our DFT code and VASP agreed within 0.05 eV on a centre and 1 point on a share nine times in ten, but another choice of orbitals often changes a share by 10 to 60% of itself, and typically moves a centre by 0.1 eV, or by 0.3 for an early metal's d and 0.7 for a metal's p."}, "notes": ["Our DFT code projects the states on free atoms' orbitals, made orthogonal by Löwdin's method, and our own script averages over energy, so counts and shares are approximate.", "A shell's centre is the mean energy of the middle 80% of its filled states, over all its element's atoms, and its marks are the means around their 10% and 90% points. Its count includes its share of the bonds, so a formally empty shell has one too.", "Energies are from the Fermi level, and states are counted down to −12 eV, or −17 for La 5d, Ge 4s and Ge 4p. A shell may have gaps between its marks, so its centre is a mean and needn't be a level. Weight in a distant band can pull a mark far out, and the centre too.", "Densities of states are of both spins, and are converged to about 5%, except beside narrow peaks and in dips. Those at the Fermi level are averaged over about 0.1 eV, so beside a steep edge they take in its tail.", "The rest of the states lies in shells that aren't named, such as most elements' outer s, or in no orbital, as between the atoms. Most metals' empty p shells aren't projected on, so their neighbours' counts and shares take in part of that weight.", "The d shell of La is wide enough to take in part of the neighbours' states, so its weight in the filled states and at the Fermi level can be too high.", "The f shell of La is empty in the free atom, so its count is mixed in from other states, and its weight in the filled states and at the Fermi level depends much on the projection."], "values": {"filled_shells": {"La 5d": {"electrons_per_atom": 2.2, "centre_eV": -2.62, "lower_mark_eV": -8.3, "upper_mark_eV": -0.4}, "La 4f": {"electrons_per_atom": 0.2, "centre_eV": -1.74, "lower_mark_eV": -5.2, "upper_mark_eV": -0.3}, "Rh 4d": {"electrons_per_atom": 8.3, "centre_eV": -2.57, "lower_mark_eV": -4.3, "upper_mark_eV": -1.1}, "Ge 4s": {"electrons_per_atom": 1.4, "centre_eV": -8.48, "lower_mark_eV": -10.1, "upper_mark_eV": -4.3}, "Ge 4p": {"electrons_per_atom": 2.7, "centre_eV": -2.75, "lower_mark_eV": -6.4, "upper_mark_eV": -0.6}}, "states_at_the_fermi_level_per_eV_per_atom": 0.36, "mean_states_per_eV_per_atom_in_ranges_from_the_fermi_level": {"−1.5 to 0 eV": 0.69, "−0.3 to 0 eV": 0.47, "0 to 0.3 eV": 0.35, "0 to 1.5 eV": 0.35}, "shares_at_the_fermi_level_percent": {"Ge 4p": 37, "La 5d": 27, "Rh 4d": 24, "La 4f": 4, "Ge 4s": 3, "the rest": 5}, "states_at_the_fermi_level_per_eV_per_atom_of_its_element": {"La 5d": 0.4, "La 4f": 0.06, "Rh 4d": 0.35, "Ge 4s": 0.019, "Ge 4p": 0.26}}, "structure": {"cell": {"a": 4.446, "b": 9.048, "c": 16.286}, "sites": [["La", "4g", 0, 0.24, 0], ["La", "4i", 0, 0, 0.2085], ["Rh", "8l", 0, 0.2452, 0.3524], ["Ge", "4i", 0, 0, 0.4213], ["Ge", "4j", 0.5, 0, 0.0771], ["Ge", "8l", 0, 0.3455, 0.1958]], "relaxed_in": "r²SCAN", "starting_structure": "a calculated one from the Alexandria database"}, "ground_state": {"method": "r²SCAN", "program": "our DFT code", "energy_above_hull_meV_per_atom": 41, "magnetic_order": "none"}, "notes_on_the_results": {"notes": ["Within 1.5 eV of the Fermi level the density of states, per eV and atom and averaged over about 0.1 eV, is highest (0.83) at −1.45 eV. Within 1.5 eV of the Fermi level it is lowest (0.31) at +1.05 eV.", "The remaining notes are on the crystal's structure and ground state.", "The crystal lies 41 meV per atom above another structure of this formula, one from the Materials Project in space group Cmcm."]}, "run_times": {"this_property": ["Our DFT code, r²SCAN single point with density of states (16 atoms, 8×8×8 k-mesh, 15×15×15 k-mesh for the density of states): 3.9 min on 16 vCPUs (Intel Xeon)."]}}